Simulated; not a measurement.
{"formula": "Na2Sn3I8", "space_group": "C2/m", "property": "orbital make-up of the electronic states", "method": {"name": "r²SCAN+rVV10, with Löwdin's projections of the states", "program": "our DFT code", "known_error": "In our tests on 61 crystals, our DFT code and VASP agreed within 0.05 eV on a centre and 1 point on a share nine times in ten, but another choice of orbitals often changes a share by 10 to 60% of itself, and typically moves a centre by 0.1 eV, or by 0.3 for an early metal's d and 0.7 for a metal's p."}, "notes": ["Our DFT code projects the states on free atoms' orbitals, made orthogonal by Löwdin's method, and our own script averages over energy, so counts and shares are approximate.", "A shell's centre is the mean energy of the middle 80% of its filled states, over all its element's atoms, and its marks are the means around their 10% and 90% points. Its count includes its share of the bonds, so a formally empty shell has one too.", "Energies are from the valence-band top, and states are counted down to −17 eV. A shell may have gaps between its marks, so its centre is a mean and needn't be a level. Weight in a distant band can pull a mark far out, and the centre too.", "The shares of the highest filled and the lowest empty state are means over any states that are degenerate with them. Those within 0.3 eV can differ, since a flatter band nearby can outweigh that state.", "The rest of the states lies in shells that aren't named, such as most elements' outer s, or in no orbital, as between the atoms. Most metals' empty p shells aren't projected on, so their neighbours' counts and shares take in part of that weight.", "These states are calculated without spin–orbit coupling, which would split I 5p and Sn 5p.", "The remaining notes are on the crystal's structure and ground state.", "The gap of a halide in r²SCAN+rVV10 is typically 25 to 35% too narrow, by our tests.", "With spin–orbit coupling a gap in r²SCAN+rVV10 is usually too narrow, so it needn't be nearer the real one than the gap without."], "caution": "The crystal's structure or ground state is in some doubt; see the notes after the results.", "values": {"filled_shells": {"Sn 5s": {"electrons_per_atom": 2.0, "centre_eV": -5.35, "lower_mark_eV": -7.6, "upper_mark_eV": -0.3}, "Sn 5p": {"electrons_per_atom": 1.7, "centre_eV": null, "lower_mark_eV": null, "upper_mark_eV": -2.0}, "I 5p": {"electrons_per_atom": 5.4, "centre_eV": -1.97, "lower_mark_eV": -3.6, "upper_mark_eV": -0.8}}, "shares_within_0.3_eV_of_the_valence_band_top_percent": {"I 5p": 75, "Sn 5s": 23, "Sn 5p": 1, "the rest": 2}, "shares_within_0.3_eV_of_the_conduction_band_bottom_percent": {"Sn 5p": 69, "I 5p": 13, "the rest": 18}, "shares_of_the_highest_filled_state_percent": {"I 5p": 74, "Sn 5s": 25, "the rest": 2}, "shares_of_the_lowest_empty_state_percent": {"Sn 5p": 67, "I 5p": 7, "the rest": 26}}, "structure": {"cell": {"a": 14.576, "b": 9.041, "c": 7.831, "beta": 90.83}, "sites": [["Na", "4i", 0.2698, 0, 0.9818], ["Sn", "2a", 0, 0, 0], ["Sn", "4h", 0, 0.2531, 0.5], ["I", "4i", 0.1327, 0, 0.3252], ["I", "4i", 0.3762, 0, 0.639], ["I", "8j", 0.1281, 0.2418, 0.8322]], "relaxed_in": "r²SCAN+rVV10", "starting_structure": "a calculated one from the Alexandria database"}, "ground_state": {"method": "r²SCAN+rVV10", "program": "our DFT code", "energy_above_hull_meV_per_atom": 29, "magnetic_order": "none"}, "notes_on_the_results": {"notes": ["Part of Sn 5p lies far down, among the s bands, which pull its lower mark down to −11.3 eV, and can pull its centre too, which comes out at −3.65 eV, so neither is given as a value.", "The remaining notes are on the crystal's structure and ground state.", "The crystal's relaxation moved far from the starting structure."]}, "run_times": {"this_property": ["Our DFT code, r²SCAN+rVV10 single point with density of states (13 atoms, 4×4×4 k-mesh, 448-point k-mesh for the density of states): 68 s on 16 vCPUs (Intel Xeon)."]}}